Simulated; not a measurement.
{"formula": "C12H14N10O", "space_group": "P-1", "property": "effective masses", "method": {"name": "r²SCAN+rVV10 without spin–orbit coupling or phonons, as the bare bands' conductivity masses, averaged over each edge's carriers at 300 K", "program": "The DFT code and BoltzTraP2 26.3.1"}, "notes": ["A carrier's mass is the harmonic mean over directions.", "The distance to the next band is the least at one k-point, among the states within 0.1 eV of the edge.", "A density-of-states mass gives the effective density of states at 300 K, and can lie under the conductivity mass where a band isn't parabolic.", "Coordinates of k are in the reciprocal axes of the conventional cell.", "The remaining notes are on the crystal's structure and ground state.", "In a crystal of molecules, the gap in r²SCAN+rVV10 was typically 35 to 45% narrower than by G₀W₀ in our tests."], "structure": {"cell": {"a": 8.061, "b": 9.581, "c": 10.02, "alpha": 109.6, "beta": 95.26, "gamma": 107.19}, "sites": [["C", "2i", 0.0157, 0.3399, 0.25], ["C", "2i", 0.1463, 0.3658, 0.0647], ["C", "2i", 0.1781, 0.1879, 0.159], ["C", "2i", 0.2345, 0.143, 0.6534], ["C", "2i", 0.2545, 0.0653, 0.1603], ["C", "2i", 0.2765, 0.9683, 0.0287], ["C", "2i", 0.295, 0.1362, 0.4354], ["C", "2i", 0.2989, 0.038, 0.2861], ["C", "2i", 0.3377, 0.8454, 0.0196], ["C", "2i", 0.362, 0.9144, 0.2753], ["C", "2i", 0.3882, 0.3687, 0.6276], ["C", "2i", 0.3813, 0.8181, 0.1434], ["H", "2i", 0.0802, 0.9548, 0.6955], ["H", "2i", 0.0988, 0.6672, 0.5783], ["H", "2i", 0.0951, 0.6723, 0.3277], ["H", "2i", 0.1179, 0.8395, 0.4412], ["H", "2i", 0.1259, 0.53, 0.6495], ["H", "2i", 0.1135, 0.5009, 0.9501], ["H", "2i", 0.1788, 0.1332, 0.8441], ["H", "2i", 0.2436, 0.3872, 0.8879], ["H", "2i", 0.2442, 0.9893, 0.9319], ["H", "2i", 0.3522, 0.7724, 0.9153], ["H", "2i", 0.3992, 0.8961, 0.3732], ["H", "2i", 0.432, 0.7241, 0.1383], ["H", "2i", 0.4924, 0.5821, 0.792], ["H", "2i", 0.4785, 0.4129, 0.3778], ["O", "2i", 0.068, 0.7249, 0.4193], ["N", "2i", 0.0512, 0.4182, 0.161], ["N", "2i", 0.0774, 0.2239, 0.2535], ["N", "2i", 0.0912, 0.6254, 0.6598], ["N", "2i", 0.1605, 0.0701, 0.7362], ["N", "2i", 0.1797, 0.4313, 0.9671], ["N", "2i", 0.2143, 0.251, 0.0598], ["N", "2i", 0.2175, 0.0555, 0.5118], ["N", "2i", 0.3241, 0.2988, 0.7165], ["N", "2i", 0.3802, 0.2915, 0.4853], ["N", "2i", 0.4655, 0.526, 0.6834]], "relaxed_in": "r²SCAN+rVV10", "starting_structure": "a measured one from the Crystallography Open Database"}, "values": {"electron_mass_mₑ": 3.9, "electron_masses_by_direction_mₑ": {"at 2° from b": 1.7, "at 8° from [10−1]": 9.1, "at 26° from [111]": 16}, "electron_density_of_states_mass_mₑ": 5.5, "effective_density_of_conduction_states_at_300_K_per_cm3": 3.2e+20, "conduction_bottom_at": "near k = (0.15, −0.49, 0.32)", "distance_to_the_next_conduction_band_eV": 0.02, "hole_mass_mₑ": 20, "hole_masses_by_direction_mₑ": {"at 2° from the normal to the bc plane": 11, "at 13° from b": 30, "at 17° from the normal to the ab plane": 38}, "hole_density_of_states_mass_mₑ": 12, "effective_density_of_valence_states_at_300_K_per_cm3": 1e+21, "valence_top_at": "zone-boundary point k = (0, 0.5, 0)", "distance_to_the_next_valence_band_eV": 0.0}, "ground_state": {"method": "r²SCAN+rVV10", "program": "dft", "energy_above_hull_meV_per_atom": 96, "magnetic_order": "none"}, "notes_on_the_results": {"on_the_method": {"known_error": "We have no test on crystals of molecules or on bands as narrow as its electrons' and holes', whose masses depend strongly on the functional, and whose real carriers often hop as small polarons."}}, "run_times": {"this_property": ["r²SCAN+rVV10 single point with band energies, 6 runs (74 atoms, 18 k-points): from 16 s (bands at 2 k-points) to 3.2 min (bands at 320 k-points) on 16 vCPUs (Intel Xeon), summing to 8.9 min.", "BoltzTraP2, band interpolation and Boltzmann transport (74 atoms, 9 bands, 361 irreducible k-points): 5 s on 4 vCPUs (AMD EPYC).", "Together these used 2.4 vCPU-hours."]}}